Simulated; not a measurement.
{"formula": "C4H6HgN8S2", "space_group": "P2_1/c", "property": "band gap", "method": {"name": "HSE06, without phonons or spin–orbit coupling, but for the values that name the coupling", "program": "dft", "known_error": ""}, "notes": ["The change that spin–orbit coupling makes to the gap is from HSE06 made self-consistent with it.", "Coordinates of k are in the reciprocal axes of the conventional cell."], "structure": {"cell": {"a": 11.7, "b": 5.46, "c": 7.601, "beta": 94.17}, "sites": [["Hg", "2a", 0, 0, 0], ["C", "4e", 0.2049, 0.0131, 0.3188], ["C", "4e", 0.3964, 0.1981, 0.258], ["N", "4e", 0.175, 0.6864, 0.9053], ["N", "4e", 0.2729, 0.7105, 0.4725], ["N", "4e", 0.3202, 0.029, 0.3378], ["N", "4e", 0.361, 0.6624, 0.9335], ["H", "4e", 0.3602, 0.1186, 0.7601], ["H", "4e", 0.4061, 0.1418, 0.1222], ["H", "4e", 0.4787, 0.3076, 0.8345], ["S", "4e", 0.1201, 0.2322, 0.2103]], "relaxed_in": "r²SCAN+rVV10", "starting_structure": "a measured one from the Crystallography Open Database"}, "values": {"band_gap_eV": 3.73, "gap_type": "direct", "valence_top_at": "Γ", "conduction_bottom_at": "Γ", "least_direct_gap_eV": 3.73, "band_gap_with_spin_orbit_eV": 3.72, "least_direct_gap_with_spin_orbit_eV": 3.72}, "ground_state": {"method": "r²SCAN+rVV10", "program": "dft", "energy_above_hull_meV_per_atom": 309, "band_gap_eV": 2.94, "band_gap_with_spin_orbit_eV": 2.93, "magnetic_order": "none"}, "notes_on_the_results": {"notes": ["The valence bands are as high at the zone-boundary point k = (0.5, 0, 0), to within 0.01 eV.", "The conduction bands are as low at a point near k = (0, 0.14, 0), to within 0.01 eV.", "The remaining notes are on the crystal's structure and ground state.", "Its volume ends 5% smaller than in the measured structure from which it began. The calculation leaves out thermal and zero-point expansion."]}, "run_times": {"this_property": ["HSE06 single point with band energies (42 atoms, 30 k-points, bands at 7 k-points): 43 s on 32 vCPUs (Intel Xeon).", "HSE06 single point with band energies (42 atoms, 8 k-points, bands at 2 k-points): 23 s on 16 vCPUs (Intel Xeon).", "HSE06+SOC single point with band energies (42 atoms, 8 k-points, bands at 2 k-points): 2.7 min on 32 vCPUs (Intel Xeon).", "Together these used 1.9 vCPU-hours."]}}